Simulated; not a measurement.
{"formula": "LaW4O12", "space_group": "Im-3m", "property": "magnetic ground state among collinear orders", "method": {"name": "r²SCAN+U (U = 3 eV on W)", "program": "dft", "known_error": "On oxides and halides with a U in our tests, it told rightly whether a magnet has a net moment or is an antiferromagnet in 158 of 184, missed measured ordered moments by 0.3 μB on average, and gave an order to 10 of 11 that really have none. Its competing phases and elements may have used any of our builds. Put on one zero, their energies agreed within 0.13 meV per atom in nine of ten, but about one magnetic run in fifty ended in another state."}, "notes": ["The moments are spins alone, and a site's is that within a sphere whose radius is about 0.4 of its atom's shortest bond.", "The values with spin–orbit coupling rest on a further run, with no atom moved and the spins started along c. All the others leave it out.", "The polarisation is averaged over about 0.1 eV."], "caution": "Some of these results are doubtful; see the notes after them.", "structure": {"cell": {"a": 7.715}, "sites": [["La", "2a", 0, 0, 0], ["W", "8c", 0.25, 0.25, 0.25], ["O", "24h", 0, 0.2444, 0.2444]], "relaxed_in": "r²SCAN+U (U = 3 eV on W)", "starting_structure": "a calculated one from the Alexandria database"}, "values": {"magnetic_order": "ferromagnetic", "kind_of_order_is_decided_in_this_method": false, "net_moment_μB_per_formula_unit": 0.63, "magnetisation_T": 0.032, "site_moments_μB": {"W": 0.09}, "spin_polarisation_at_fermi_level_percent": 9, "with_spin_orbit": {"sizes_of_spin_moments_μB": {"W": 0.19}, "net_spin_moment_μB_per_formula_unit": 1.42}, "without_it_on_the_same_k_points": {"sizes_of_spin_moments_μB": {"W": 0.25}, "net_spin_moment_μB_per_formula_unit": 1.78}, "list_of_orders": [{"order": "parallel spins", "energy_meV_per_magnetic_atom": -8.3}, {"order": "parallel spins (0.2 μB on W)", "energy_meV_per_magnetic_atom": -5.0}, {"order": "no moments", "energy_meV_per_magnetic_atom": 0}]}, "ground_state": {"method": "r²SCAN+U", "program": "dft", "energy_above_hull_meV_per_atom": 32}, "notes_on_the_results": {"notes": ["By their coarse meshes of k-points, the list's energies can be several meV off.", "The magnetic order is undecided, since the lowest states are too close to rank with confidence. One of them has no moments, and the values are for another. The pairs that O bridges at over 140° are W–O–W at 3.86 Å (176°).", "This is the lowest state found from five collinear starts. The list's distances and energies, per W, are from rougher runs with fewer k-points, on the structure relaxed from parallel spins. With the full k-points, and relaxed only where that promised a gain, the best other state lies 2.4 meV per W higher.", "Its states at the Fermi level have no value with spin–orbit coupling, since the ground state and the further runs with it and without it don't all have the same net moment, which may or may not be the coupling's doing.", "The crystal comes out as a metal with its U, which suits insulators: a U favours moments, and an order of charges or orbitals that would open a gap can be missed."]}}